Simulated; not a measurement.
{"formula": "Sr6Ru3O14", "space_group": "P3", "property": "lattice thermal conductivity", "of": {"temperature_K": 600}, "method": {"name": "the phonons' Boltzmann equation by relaxation times, with three-phonon and isotope scattering but none by electrons or spins, and wave-like tunnelling between branches, on forces from r²SCAN", "program": "The DFT code and phono3py 4.13, with our own scripts for the force constants", "known_error": "In our tests near 300 K, some in PBEsol, crystals that were too anharmonic for this method or had imaginary modes came out at 0.3 to 4 times the measured value."}, "notes": ["The crystal is taken as perfectly ordered, and any mixing of its elements on one kind of site, as in a solid solution, would usually lower the conductivity, and greatly if their masses differ widely.", "An element's sites are numbered in the order in which the structure lists them.", "The supercells' electrons are smeared by 0.2 eV, which weakens any anomaly that comes from the Fermi surface.", "Wavevectors q are in the reciprocal axes of the conventional cell.", "The remaining notes are on the crystal's structure and ground state.", "r²SCAN can choose the wrong magnetic order, or give one to a crystal that really has none."], "caution": "Some of these results are doubtful; see the notes after them.", "values": {"conductivity_W_per_m_K": null}, "structure": {"cell": {"a": 8.83, "c": 5.289}, "sites": [["Sr", "3d", 0.0058, 0.4467, 0], ["Sr", "3d", 0.2982, 0.2111, 0.4626], ["Ru", "1a", 0, 0, 0.0145], ["Ru", "1b", "1/3", "2/3", 0.5598], ["Ru", "1c", "2/3", "1/3", 0.6524], ["O", "1a", 0, 0, 0.6785], ["O", "1b", "1/3", "2/3", 0.224], ["O", "3d", 0.0636, 0.2077, 0.1753], ["O", "3d", 0.2004, 0.743, 0.7002], ["O", "3d", 0.4549, 0.2598, 0.8645], ["O", "3d", 0.5258, 0.1204, 0.4465]], "relaxed_in": "r²SCAN", "starting_structure": "a calculated one from the Alexandria database"}, "ground_state": {"method": "r²SCAN", "program": "dft", "energy_above_hull_meV_per_atom": 99, "magnetic_order": "ferrimagnetic", "kind_of_order_is_decided_in_this_method": false}, "notes_on_the_results": {"notes": ["The conductivity isn't settled, since the fitted force constants give imaginary phonons, among them one of 39i cm⁻¹ at q = (2/3, −1/3, 1/3) (in the Brillouin zone of P3), moving the atoms mostly perpendicular to c, with 59% of its kinetic energy on Ru (56% on Ru1), 26% on Sr (17% on Sr2) and 15% on O. That may be the fit's error or a real instability.", "With the imaginary modes simply left out, phono3py gives 1.3 W/(m K) at 600 K, as a mean over directions, with principal values from 1.0 to 1.4. That is by relaxation times and tunnelling, and without four-phonon scattering. It may be far off, and counts as no value. In our test in DFT, five real crystals with modes of up to 110i cm⁻¹ came out at 0.3 to 1.9 times their measured conductivities.", "The forces are those of the ferrimagnetic state that was calculated, at 0 K. Its spins then have less symmetry than the crystal, so the fit averages the force constants over their domains, and misses the harmonic forces by 4.1%. Heat that the spins carry is left out, and so is their scattering of phonons. That scattering would lower the lattice's part, above all where the spins are disordered. In r²SCAN the crystal has no gap, or one of under 0.1 eV. Heat that electrons carry, which is most of a good metal's, is left out, and so is their scattering of phonons. In our test, InAs, InSb and black phosphorus, whose calculated gaps are under 0.1 eV, came within 13% of their measured conductivities. Cu, TiC and θ-TaN came within 15% of the lattice's part in published calculations that have that scattering, but W was 4 times as high. Al was about 2 to 3.5 times as high as published even without it. TiN, HfN, TaC and NbC, which were checked for their high values, were 4 to 9 times as high as published lattice parts.", "A separate calculation of its harmonic spectrum, by frozen waves, found no imaginary mode at its own wavevectors.", "The remaining notes are on the crystal's structure and ground state.", "The magnetic order is undecided, since the lowest states are too close to rank with confidence.", "A distortion to a lower symmetry strains the crystal by up to 0.4% and shifts atoms by up to 0.08 Å, which is averaged out in the structure that is given.", "Without a U, the gap in r²SCAN of a compound with moments on an open d shell can be several times too narrow.", "The ground state leaves out spin–orbit coupling, which is strong on Ru, and can change or remove the moments, and with them the order and any gap."]}, "run_times": {"this_property": ["Drawing of randomly displaced supercells: 6 s on 4 vCPUs (AMD EPYC).", "r²SCAN single point, 40 runs (spin-polarised): from 4.8 min (138 atoms, 9 k-points) to 20 min (230 atoms, 2×2×2 k-mesh) on 16 vCPUs, summing to 7.9 h.", "r²SCAN single point, 12 runs (spin-polarised): from 8.5 min (138 atoms, 32 k-points) to 25 min (230 atoms, 24 k-points) on 32 vCPUs (AMD EPYC), summing to 2.8 h.", "phono3py, harmonic phonons, after a fit of force constants to given forces (23 atoms, 225 q-points): 4.1 min on 16 vCPUs (Intel Xeon).", "phono3py, phonon Boltzmann transport by relaxation times with three-phonon scattering, after a fit of force constants to given forces (23 atoms, 225 q-points): 4.9 min on 16 vCPUs (Intel Xeon).", "Together these used 218 vCPU-hours."]}}